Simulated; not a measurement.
{"formula": "Ba3AlSe4Cl", "space_group": "Pnma", "property": "refractive index and optical absorption", "method": {"name": "r²SCAN+rVV10 by independent particles, moved to HSE06's gap, without excitons, local fields, phonons or spin–orbit coupling", "program": "dft", "known_error": "In our tests on 54 crystals with direct gaps over 1.2 eV, it missed the refractive index measured below the gap by 3% on average, while Abbe numbers were about a quarter too high, and absorption near the edge was often only half the measured."}, "notes": ["The onsets share the error of HSE06's gap. In our tests on 150 semiconductors to which it gave 1 to 4 eV, HSE06 missed the measured gap by 0.3 eV on average, and was up to about 1 eV too narrow in ionic ones.", "The remaining notes are on the crystal's structure and ground state.", "The gap in r²SCAN+rVV10 is typically 20 to 30% too narrow, by our tests."], "structure": {"cell": {"a": 12.671, "b": 9.872, "c": 8.732}, "sites": [["Ba", "4c", 0.0107, 0.25, 0.085], ["Ba", "8d", 0.1699, 0.0203, 0.5814], ["Al", "4c", 0.392, 0.25, 0.8132], ["Se", "4c", 0.2089, 0.25, 0.8654], ["Se", "4c", 0.4933, 0.25, 0.0399], ["Se", "8d", 0.0744, 0.5451, 0.1888], ["Cl", "4c", 0.2702, 0.25, 0.3386]], "relaxed_in": "r²SCAN+rVV10", "starting_structure": "a measured one from the Crystallography Open Database"}, "values": {"refractive_index_at_long_wavelengths": 2.19, "electronic_permittivity": 4.8, "refractive_index_at_589_nm": 2.28, "refractive_index_at_589_nm_by_polarisation": {"along a": 2.28, "along b": 2.31, "along c": 2.26}, "birefringence_at_long_wavelengths": 0.042, "birefringence_at_589_nm": 0.047, "abbe_number": 18, "onset_of_direct_absorption_at_1_per_μm_eV": 4.13, "onset_above_band_gap_eV": 0.35, "onset_of_direct_absorption_at_10_per_μm_eV": 4.47, "direct_absorption_at_589_nm_per_μm": 0, "efficiency_of_an_ideal_solar_cell_0.5_μm_thick_by_direct_absorption_percent": 0.0}, "ground_state": {"method": "r²SCAN+rVV10", "program": "dft", "energy_above_hull_meV_per_atom": 0, "magnetic_order": "none"}, "notes_on_the_results": {"notes": ["Every transition is moved up by 0.54 eV, which makes the least direct gap 3.91 eV, as in HSE06. The band gap in HSE06 is 3.78 eV, and without phonons nothing is absorbed between the two.", "The transition across r²SCAN+rVV10's least direct gap, at Γ, is forbidden or nearly so: its Kane energy 2|p|²/m is under 0.01 eV. The first transition at that point whose mean Kane energy is 1 eV or more lies 0.51 eV higher.", "Some polarisation reaches 1 per μm at 4.03 eV, and at 4.18 eV all of them do, a spread of 0.15 eV. By axis, it is first reached at 4.18 eV along a, 4.03 eV along b and 4.10 eV along c.", "Up to 11 eV, the mean ε₂, smoothed by 0.1 eV, has a peak of 7.9 at 6.5 eV."]}, "run_times": {"this_property": ["HSE06 single point with band energies (36 atoms, 4 k-points, bands at 5 k-points): 29 s on 32 vCPUs (AMD EPYC).", "r²SCAN+rVV10 single point with independent-particle optics (36 atoms, 24 k-points, 458 bands, k·p interpolation between the k-points): 77 s on 16 vCPUs (AMD EPYC).", "r²SCAN+rVV10 single point with independent-particle optics (36 atoms, 24 k-points, 1 k-point for the optics, 139 empty bands): 46 s on 16 vCPUs (AMD EPYC).", "Together these used 48 vCPU-minutes."]}}